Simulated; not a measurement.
{"formula": "TlScGeI6", "space_group": "P312", "property": "refractive index and optical absorption", "method": {"name": "r²SCAN+rVV10 by independent particles, moved to HSE06's gap, without excitons, local fields, phonons or spin–orbit coupling", "program": "dft", "known_error": "In our tests on 54 crystals with direct gaps over 1.2 eV, it missed the refractive index measured below the gap by 3% on average, while Abbe numbers were about a quarter too high, and absorption near the edge was often only half the measured."}, "notes": ["The onsets share the error of HSE06's gap. In our tests on ten halides of Tl or Pb, HSE06 without spin–orbit coupling missed the measured gap by 0.3 eV on average, either way.", "In our tests on five halides of Tl or Pb, HSE06's gap with the coupling was 0.4 to 1.0 eV narrower than the measured one.", "Coordinates of k are in the reciprocal axes of the conventional cell.", "The remaining notes are on the crystal's structure and ground state.", "The gap of a halide in r²SCAN+rVV10 is typically 25 to 35% too narrow, by our tests.", "With spin–orbit coupling a gap in r²SCAN+rVV10 is usually too narrow, so it needn't be nearer the real one than the gap without."], "caution": "Some of these results are doubtful; see the notes after them.", "values": {"refractive_index_at_long_wavelengths": 2.37, "electronic_permittivity": 5.62, "refractive_index_at_589_nm": 2.58, "refractive_index_at_589_nm_by_polarisation": {"across c": 2.63, "along c": 2.5}, "birefringence_at_long_wavelengths": 0.069, "birefringence_at_589_nm": 0.128, "abbe_number": 7.0, "onset_of_direct_absorption_at_1_per_μm_eV": 3.01, "onset_above_band_gap_eV": 0.16, "onset_of_direct_absorption_at_10_per_μm_eV": 3.04, "direct_absorption_at_589_nm_per_μm": 0, "efficiency_of_an_ideal_solar_cell_0.5_μm_thick_by_direct_absorption_percent": 4.3}, "structure": {"cell": {"a": 7.559, "c": 7.305}, "sites": [["Tl", "1a", 0, 0, 0], ["Sc", "1d", "1/3", "2/3", 0.5], ["Ge", "1f", "2/3", "1/3", 0.5], ["I", "6l", 0.0088, 0.3728, 0.7308]], "relaxed_in": "r²SCAN+rVV10", "starting_structure": "a calculated one from the Alexandria database"}, "ground_state": {"method": "r²SCAN+rVV10", "program": "dft", "energy_above_hull_meV_per_atom": 35, "magnetic_order": "none"}, "notes_on_the_results": {"notes": ["Every transition is moved up by 0.66 eV, which makes the least direct gap 3.01 eV, as in HSE06. The band gap in HSE06 is 2.85 eV, and without phonons nothing is absorbed between the two.", "The transition across r²SCAN+rVV10's least direct gap, at a point near k = (0, 0, 0.1), is allowed: its Kane energy 2|p|²/m is 1.16 eV, as a mean over polarisations (1.7 across c and 0.00 along c). That is summed over the 2 transitions within about 0.03 eV of the lowest.", "The polarisations' onsets lie close together: their spread, from where one reaches 1 per μm to where all do, is 0.04 eV.", "Up to 10 eV, the mean ε₂, smoothed by 0.1 eV, has peaks of 6.0 at 3.2 eV, 8.6 at 4.6 eV and 4.6 at 9.1 eV.", "Sunlight (AM1.5G) offers 2.8 mA/cm² above the band gap of 2.85 eV, of which a film 500 nm thick on a mirror, with no reflection at its front, absorbs 1.8 by direct transitions. With only the radiative loss of a perfect absorber with that gap, a film's efficiency would be 4.3%.", "Spin–orbit coupling, which is left out, narrows the least direct gap by 0.20 eV, and may move the onsets by as much."]}, "run_times": {"this_property": ["HSE06 single point with band energies (9 atoms, 36 k-points, bands at 4 k-points): 45 s on 16 vCPUs (Intel Xeon).", "r²SCAN+rVV10 single point with independent-particle optics (9 atoms, 4×4×4 k-mesh, 136 bands, k·p interpolation between the k-points): 1.7 min on 4 vCPUs (Intel Xeon).", "r²SCAN+rVV10 single point with independent-particle optics (9 atoms, 4×4×4 k-mesh, 1 k-point for the optics, 25 empty bands): 56 s on 4 vCPUs (Intel Xeon).", "Together these used 23 vCPU-minutes."]}}